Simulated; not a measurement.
{"material": "amorphous Be₀.₆Ga₀.₄O₁.₂ on 4H-SiC", "family": "amorphous insulators on GaN and silicon carbide", "design": {"channel": "4H-SiC", "host": "Be", "guest": "Ga", "share": 0.4, "nitrogen": 0}, "what": "one periodic stack of amorphous Be₀.₆Ga₀.₄O₁.₂ and 4H-SiC(0001), with two interfaces", "formula": "Be36Ga24C120H24O84Si120", "method": "Quenched from the melt with the learned potential PET-MAD, and partly relaxed in r²SCAN with the channel's inner planes held. The barriers use this stack's line-up, HSE06 edges for the channel, and dielectric-dependent PBE0 edges for the vibrating glass. The channel is two mirrored halves, whose backs are capped with hydrogen and face each other across a gap.", "check_against_measurements": {"summary": "Barriers for holes were compared with 18 photoemission values from three groups, mostly of simple oxides on GaN. A change of insulator within one group's values was 0.63 eV off, against 1.03 eV for predicting no change, but among the metal oxides alone it was hardly better than predicting no change. Barriers for electrons failed the same check (1.6 eV off, no better than no change), and oxynitrides, the interface's own dipole and the other properties are unchecked.", "properties": {"barrier for holes": {"bar": "missed, with an error in a change of 0.63 eV, where 0.5 was allowed and predicting no change gives 1.03", "least_change_taken_as_resolved": "0.65 eV"}}, "failed": {"barrier for electrons": "an error in a change of 1.63 eV, against a bar of 0.50 and 1.60 for predicting no change"}}, "known_limit": "Against 12 measured cases on GaN and SiC, ten of this method's conduction edges were within about 0.8 eV, as often high as low. MgO's was about 3 eV too low, and that of an oxide of Al and Ti 1.5 eV too high. So a change in the barrier for electrons between insulators was no better than predicting none.", "caveats": ["By our own rule, a cell is partly crystallised if its cations' strongest Bragg peak is over half a perfect crystal's. Glassy ones have 0.15 to 0.4 of it, and some lie between.", "The hybrid's gaps of these glasses can miss those of real films by about 2 eV either way. Silica's is 9.9 eV against a measured 8.9 (Afanas'ev and Stesmans, 2000), and MgO's barriers on GaN are 2.3 eV for holes and 0.1 for electrons, against a measured 1.2 and 2.8 (Supardan and colleagues, 2019)."], "quench_ps": 14.7, "partly_crystallised": false, "strongest_bragg_peak_of_the_cations": 0.196, "barriers_ev": {"electrons": 0.835, "holes": 2.312}, "r2scan_gap_at_one_k_point_ev": 2.754, "largest_force_left_ev_angstrom": 0.071, "structure_from_learned_potential": {"lattice_angstrom": [[9.228, 5.328, 0.0], [-9.228, 5.328, 0.0], [0.0, 0.0, 44.652]], "sites_fractional": [["Si", 0.9999, 0.5029, 0.6138], ["Si", 0.1673, 0.8402, 0.6149], ["Si", 0.0, 0.0074, 0.6132], ["Si", 0.1656, 0.3379, 0.614], ["Si", 0.3321, 0.6712, 0.6143], ["Si", 0.3361, 0.1718, 0.6139], ["Si", 0.5053, 0.5046, 0.6155], ["Si", 0.6643, 0.8365, 0.6129], ["Si", 0.5026, 0.0069, 0.6125], ["Si", 0.6686, 0.338, 0.6146], ["Si", 0.8352, 0.6761, 0.6143], ["Si", 0.8368, 0.171, 0.6121], ["C", 0.1657, 0.6701, 0.6004], ["C", 0.3347, 0.0042, 0.5996], ["C", 0.1681, 0.1721, 0.6001], ["C", 0.3358, 0.5042, 0.6016], ["C", 0.4978, 0.8363, 0.5998], ["C", 0.5039, 0.3385, 0.6001], ["C", 0.6673, 0.6706, 0.5996], ["C", 0.8321, 0.0028, 0.5986], ["C", 0.6701, 0.1735, 0.5997], ["C", 0.8341, 0.5057, 0.6012], ["C", 0.0012, 0.8401, 0.5999], ["C", 0.0012, 0.3385, 0.5988], ["Si", 0.1665, 0.6672, 0.5577], ["Si", 0.3332, 0.0005, 0.5575], ["Si", 0.1668, 0.1675, 0.5576], ["Si", 0.3339, 0.5007, 0.5581], ["Si", 0.4991, 0.8333, 0.5573], ["Si", 0.501, 0.3344, 0.5577], ["Si", 0.6667, 0.6671, 0.5575], ["Si", 0.8331, 0.0001, 0.5569], ["Si", 0.6671, 0.1682, 0.5572], ["Si", 0.8332, 0.5009, 0.5578], ["Si", 0.0001, 0.8346, 0.5576], ["Si", 0.0004, 0.3344, 0.557], ["C", 0.1667, 0.5, 0.5434], ["C", 0.3333, 0.8333, 0.5434], ["C", 0.1667, 1.0, 0.5434], ["C", 0.3333, 0.3333, 0.5434], ["C", 0.5, 0.6667, 0.5434], ["C", 0.5, 0.1667, 0.5434], ["C", 0.6667, 0.5, 0.5434], ["C", 0.8333, 0.8333, 0.5434], ["C", 0.6667, 1.0, 0.5434], ["C", 0.8333, 0.3333, 0.5434], ["C", 0.0, 0.6667, 0.5434], ["C", 0.0, 0.1667, 0.5434], ["Si", 0.1667, 0.5, 0.501], ["Si", 0.3333, 0.8333, 0.501], ["Si", 0.1667, 1.0, 0.501], ["Si", 0.3333, 0.3333, 0.501], ["Si", 0.5, 0.6667, 0.501], ["Si", 0.5, 0.1667, 0.501], ["Si", 0.6667, 0.5, 0.501], ["Si", 0.8333, 0.8333, 0.501], ["Si", 0.6667, 1.0, 0.501], ["Si", 0.8333, 0.3333, 0.501], ["Si", 0.0, 0.6667, 0.501], ["Si", 0.0, 0.1667, 0.501], ["C", 0.1667, 0.6667, 0.4868], ["C", 0.3333, 0.0, 0.4868], ["C", 0.1667, 0.1667, 0.4868], ["C", 0.3333, 0.5, 0.4868], ["C", 0.5, 0.8333, 0.4868], ["C", 0.5, 0.3333, 0.4868], ["C", 0.6667, 0.6667, 0.4868], ["C", 0.8333, 0.0, 0.4868], ["C", 0.6667, 0.1667, 0.4868], ["C", 0.8333, 0.5, 0.4868], ["C", 0.0, 0.8333, 0.4868], ["C", 0.0, 0.3333, 0.4868], ["Si", 0.1667, 0.6667, 0.4446], ["Si", 0.3333, 0.0, 0.4446], ["Si", 0.1667, 0.1667, 0.4446], ["Si", 0.3333, 0.5, 0.4446], ["Si", 0.5, 0.8333, 0.4446], ["Si", 0.5, 0.3333, 0.4446], ["Si", 0.6667, 0.6667, 0.4446], ["Si", 0.8333, 0.0, 0.4446], ["Si", 0.6667, 0.1667, 0.4446], ["Si", 0.8333, 0.5, 0.4446], ["Si", 0.0, 0.8333, 0.4446], ["Si", 0.0, 0.3333, 0.4446], ["C", 1.0, 0.5, 0.4306], ["C", 0.1667, 0.8333, 0.4306], ["C", 0.0, 0.0, 0.4306], ["C", 0.1667, 0.3333, 0.4306], ["C", 0.3333, 0.6667, 0.4306], ["C", 0.3333, 0.1667, 0.4306], ["C", 0.5, 0.5, 0.4306], ["C", 0.6667, 0.8333, 0.4306], ["C", 0.5, 1.0, 0.4306], ["C", 0.6667, 0.3333, 0.4306], ["C", 0.8333, 0.6667, 0.4306], ["C", 0.8333, 0.1667, 0.4306], ["Si", 1.0, 0.5, 0.3882], ["Si", 0.1667, 0.8333, 0.3882], ["Si", 0.0, 0.0, 0.3882], ["Si", 0.1667, 0.3333, 0.3882], ["Si", 0.3333, 0.6667, 0.3882], ["Si", 0.3333, 0.1667, 0.3882], ["Si", 0.5, 0.5, 0.3882], ["Si", 0.6667, 0.8333, 0.3882], ["Si", 0.5, 1.0, 0.3882], ["Si", 0.6667, 0.3333, 0.3882], ["Si", 0.8333, 0.6667, 0.3882], ["Si", 0.8333, 0.1667, 0.3882], ["C", 0.1667, 0.6667, 0.3741], ["C", 0.3333, 0.0, 0.3741], ["C", 0.1667, 0.1667, 0.3741], ["C", 0.3333, 0.5, 0.3741], ["C", 0.5, 0.8333, 0.3741], ["C", 0.5, 0.3333, 0.3741], ["C", 0.6667, 0.6667, 0.3741], ["C", 0.8333, 0.0, 0.3741], ["C", 0.6667, 0.1667, 0.3741], ["C", 0.8333, 0.5, 0.3741], ["C", 0.0, 0.8333, 0.3741], ["C", 0.0, 0.3333, 0.3741], ["H", 0.1667, 0.6667, 0.3501], ["H", 0.3333, 0.0, 0.3501], ["H", 0.1667, 0.1667, 0.3501], ["H", 0.3333, 0.5, 0.3501], ["H", 0.5, 0.8333, 0.3501], ["H", 0.5, 0.3333, 0.3501], ["H", 0.6667, 0.6667, 0.3501], ["H", 0.8333, 0.0, 0.3501], ["H", 0.6667, 0.1667, 0.3501], ["H", 0.8333, 0.5, 0.3501], ["H", 0.0, 0.8333, 0.3501], ["H", 0.0, 0.3333, 0.3501], ["Si", 0.9953, 0.499, 0.9988], ["Si", 0.1639, 0.8306, 1.0], ["Si", 0.0035, 0.0057, 0.0002], ["Si", 0.1693, 0.3327, 0.0013], ["Si", 0.3259, 0.6558, 0.9992], ["Si", 0.3306, 0.1622, 0.9993], ["Si", 0.4995, 0.4998, 0.0004], ["Si", 0.6659, 0.8286, 0.0019], ["Si", 0.4988, 0.9969, 0.0015], ["Si", 0.6648, 0.3335, 0.9973], ["Si", 0.8316, 0.6668, 0.9994], ["Si", 0.835, 0.1657, 0.0016], ["C", 0.1645, 0.6648, 0.0135], ["C", 0.3321, 0.9963, 0.0139], ["C", 0.1681, 0.1665, 0.0152], ["C", 0.3336, 0.4977, 0.0151], ["C", 0.4966, 0.8277, 0.0136], ["C", 0.4978, 0.3308, 0.0128], ["C", 0.6666, 0.6641, 0.0147], ["C", 0.8331, 0.9976, 0.0147], ["C", 0.6664, 0.1659, 0.0133], ["C", 0.8302, 0.4998, 0.0134], ["C", 0.9994, 0.8344, 0.013], ["C", 0.0006, 0.3336, 0.0138], ["Si", 0.1663, 0.6663, 0.0561], ["Si", 0.333, 0.9993, 0.0565], ["Si", 0.1672, 0.1668, 0.0568], ["Si", 0.3334, 0.4996, 0.0568], ["Si", 0.4989, 0.832, 0.0564], ["Si", 0.4996, 0.3329, 0.0557], ["Si", 0.6668, 0.6659, 0.0568], ["Si", 0.8336, 0.9996, 0.0568], ["Si", 0.6667, 0.1671, 0.0562], ["Si", 0.8325, 0.4999, 0.0558], ["Si", 0.9999, 0.8335, 0.0561], ["Si", 0.0001, 0.3337, 0.0563], ["C", 0.1667, 0.5, 0.0704], ["C", 0.3333, 0.8333, 0.0704], ["C", 0.1667, 1.0, 0.0704], ["C", 0.3333, 0.3333, 0.0704], ["C", 0.5, 0.6667, 0.0704], ["C", 0.5, 0.1667, 0.0704], ["C", 0.6667, 0.5, 0.0704], ["C", 0.8333, 0.8333, 0.0704], ["C", 0.6667, 1.0, 0.0704], ["C", 0.8333, 0.3333, 0.0704], ["C", 0.0, 0.6667, 0.0704], ["C", 0.0, 0.1667, 0.0704], ["Si", 0.1667, 0.5, 0.1128], ["Si", 0.3333, 0.8333, 0.1128], ["Si", 0.1667, 1.0, 0.1128], ["Si", 0.3333, 0.3333, 0.1128], ["Si", 0.5, 0.6667, 0.1128], ["Si", 0.5, 0.1667, 0.1128], ["Si", 0.6667, 0.5, 0.1128], ["Si", 0.8333, 0.8333, 0.1128], ["Si", 0.6667, 1.0, 0.1128], ["Si", 0.8333, 0.3333, 0.1128], ["Si", 0.0, 0.6667, 0.1128], ["Si", 0.0, 0.1667, 0.1128], ["C", 0.1667, 0.6667, 0.1269], ["C", 0.3333, 0.0, 0.1269], ["C", 0.1667, 0.1667, 0.1269], ["C", 0.3333, 0.5, 0.1269], ["C", 0.5, 0.8333, 0.1269], ["C", 0.5, 0.3333, 0.1269], ["C", 0.6667, 0.6667, 0.1269], ["C", 0.8333, 0.0, 0.1269], ["C", 0.6667, 0.1667, 0.1269], ["C", 0.8333, 0.5, 0.1269], ["C", 0.0, 0.8333, 0.1269], ["C", 0.0, 0.3333, 0.1269], ["Si", 0.1667, 0.6667, 0.1692], ["Si", 0.3333, 0.0, 0.1692], ["Si", 0.1667, 0.1667, 0.1692], ["Si", 0.3333, 0.5, 0.1692], ["Si", 0.5, 0.8333, 0.1692], ["Si", 0.5, 0.3333, 0.1692], ["Si", 0.6667, 0.6667, 0.1692], ["Si", 0.8333, 0.0, 0.1692], ["Si", 0.6667, 0.1667, 0.1692], ["Si", 0.8333, 0.5, 0.1692], ["Si", 0.0, 0.8333, 0.1692], ["Si", 0.0, 0.3333, 0.1692], ["C", 1.0, 0.5, 0.1831], ["C", 0.1667, 0.8333, 0.1831], ["C", 0.0, 0.0, 0.1831], ["C", 0.1667, 0.3333, 0.1831], ["C", 0.3333, 0.6667, 0.1831], ["C", 0.3333, 0.1667, 0.1831], ["C", 0.5, 0.5, 0.1831], ["C", 0.6667, 0.8333, 0.1831], ["C", 0.5, 1.0, 0.1831], ["C", 0.6667, 0.3333, 0.1831], ["C", 0.8333, 0.6667, 0.1831], ["C", 0.8333, 0.1667, 0.1831], ["Si", 1.0, 0.5, 0.2256], ["Si", 0.1667, 0.8333, 0.2256], ["Si", 0.0, 0.0, 0.2256], ["Si", 0.1667, 0.3333, 0.2256], ["Si", 0.3333, 0.6667, 0.2256], ["Si", 0.3333, 0.1667, 0.2256], ["Si", 0.5, 0.5, 0.2256], ["Si", 0.6667, 0.8333, 0.2256], ["Si", 0.5, 1.0, 0.2256], ["Si", 0.6667, 0.3333, 0.2256], ["Si", 0.8333, 0.6667, 0.2256], ["Si", 0.8333, 0.1667, 0.2256], ["C", 0.1667, 0.6667, 0.2397], ["C", 0.3333, 0.0, 0.2397], ["C", 0.1667, 0.1667, 0.2397], ["C", 0.3333, 0.5, 0.2397], ["C", 0.5, 0.8333, 0.2397], ["C", 0.5, 0.3333, 0.2397], ["C", 0.6667, 0.6667, 0.2397], ["C", 0.8333, 0.0, 0.2397], ["C", 0.6667, 0.1667, 0.2397], ["C", 0.8333, 0.5, 0.2397], ["C", 0.0, 0.8333, 0.2397], ["C", 0.0, 0.3333, 0.2397], ["H", 0.1667, 0.6667, 0.2636], ["H", 0.3333, 0.0, 0.2636], ["H", 0.1667, 0.1667, 0.2636], ["H", 0.3333, 0.5, 0.2636], ["H", 0.5, 0.8333, 0.2636], ["H", 0.5, 0.3333, 0.2636], ["H", 0.6667, 0.6667, 0.2636], ["H", 0.8333, 0.0, 0.2636], ["H", 0.6667, 0.1667, 0.2636], ["H", 0.8333, 0.5, 0.2636], ["H", 0.0, 0.8333, 0.2636], ["H", 0.0, 0.3333, 0.2636], ["Be", 0.6884, 0.3502, 0.9281], ["O", 0.4684, 0.536, 0.7378], ["O", 0.1555, 0.9624, 0.8616], ["O", 0.823, 0.3332, 0.9182], ["O", 0.3273, 0.6763, 0.652], ["Ga", 0.668, 0.9885, 0.9488], ["O", 0.1623, 0.4426, 0.8558], ["O", 0.6397, 0.0069, 0.6963], ["O", 0.6109, 0.3893, 0.9037], ["O", 0.4552, 0.2972, 0.7014], ["Ga", 0.891, 0.4935, 0.6864], ["Be", 0.8092, 0.3167, 0.8579], ["Be", 0.5698, 0.5592, 0.8416], ["O", 0.7468, 0.4317, 0.8049], ["O", 0.7413, 0.2234, 0.7693], ["O", 0.1403, 0.3339, 0.6506], ["O", 0.5378, 0.1305, 0.8033], ["O", 0.378, 0.2013, 0.8685], ["Be", 0.2583, 0.6139, 0.9265], ["O", 0.23, 0.7322, 0.7515], ["Be", 0.171, 0.0792, 0.9457], ["O", 0.3585, 0.7767, 0.9185], ["O", 0.213, 0.7507, 0.8583], ["O", 0.2164, 0.8885, 0.8031], ["Ga", 0.5998, 0.437, 0.678], ["O", 0.3368, 0.89, 0.6957], ["O", 0.288, 0.0263, 0.7509], ["Be", 0.8047, 0.5989, 0.7396], ["O", 0.9831, 0.0204, 0.6501], ["O", 0.0232, 0.0403, 0.9634], ["Be", 0.1329, 0.3063, 0.7213], ["Ga", 0.3627, 0.9109, 0.7358], ["O", 0.5742, 0.6823, 0.8207], ["Ga", 0.226, 0.7162, 0.7931], ["Ga", 0.1177, 0.3976, 0.7879], ["O", 0.8425, 0.1494, 0.9646], ["Ga", 0.8244, 0.8446, 0.6673], ["O", 0.2493, 0.1667, 0.8124], ["O", 0.3929, 0.7347, 0.805], ["Ga", 0.8537, 0.1956, 0.9008], ["O", 0.5187, 0.4313, 0.8195], ["Be", 0.376, 0.3483, 0.8026], ["O", 0.9783, 0.7366, 0.8237], ["O", 0.6595, 0.836, 0.6496], ["O", 0.1755, 0.3307, 0.9642], ["Be", 0.6066, 0.6333, 0.7552], ["Be", 0.1416, 0.8367, 0.8404], ["Ga", 0.2736, 0.3925, 0.8792], ["Be", 0.6353, 0.5339, 0.8901], ["O", 0.3483, 0.1815, 0.6494], ["O", 0.6786, 0.3366, 0.6534], ["O", 0.0352, 0.2268, 0.8109], ["Be", 0.3258, 0.1768, 0.6819], ["O", 0.4685, 0.5039, 0.8724], ["Be", 0.6211, 0.0606, 0.7805], ["O", 0.5377, 0.7751, 0.8756], ["O", 0.311, 0.1338, 0.9635], ["Be", 0.6891, 0.2833, 0.7931], ["O", 0.849, 0.176, 0.6491], ["Ga", 0.4087, 0.3442, 0.7386], ["Be", 0.9687, 0.4601, 0.9308], ["O", 0.1654, 0.8459, 0.6505], ["Be", 0.0514, 0.1057, 0.8951], ["O", 0.8082, 0.3045, 0.7028], ["Ga", 0.3887, 0.8616, 0.8806], ["Ga", 0.0181, 0.8093, 0.7855], ["O", 0.7182, 0.6048, 0.8599], ["Be", 0.9767, 0.7438, 0.9421], ["Ga", 0.7253, 0.8515, 0.8914], ["O", 0.6687, 0.7929, 0.7592], ["O", 0.1036, 0.5413, 0.9117], ["O", 0.6443, 0.2479, 0.858], ["O", 0.9155, 0.9474, 0.8849], ["Be", 0.0039, 0.1834, 0.6644], ["O", 0.8348, 0.6888, 0.6511], ["Be", 0.0173, 0.1877, 0.9508], ["Be", 0.5561, 0.1163, 0.8383], ["Ga", 0.1696, 0.5226, 0.6747], ["O", 0.3071, 0.6171, 0.9634], ["O", 0.1382, 0.2047, 0.8654], ["Be", 0.3907, 0.5815, 0.7155], ["Ga", 0.4736, 0.8528, 0.6753], ["O", 0.5018, 0.9637, 0.8489], ["Be", 0.0881, 0.1213, 0.8028], ["O", 0.2449, 0.4606, 0.704], ["O", 0.4613, 0.3001, 0.7742], ["Ga", 0.8293, 0.5619, 0.8359], ["O", 0.9839, 0.9674, 0.7876], ["Be", 0.2823, 0.0667, 0.8896], ["O", 0.5235, 0.0177, 0.6491], ["Be", 0.908, 0.0426, 0.7145], ["Ga", 0.806, 0.9523, 0.7797], ["Ga", 0.8628, 0.2507, 0.7387], ["O", 0.0686, 0.5917, 0.7041], ["O", 0.3776, 0.0099, 0.9039], ["O", 0.3133, 0.4518, 0.7939], ["O", 0.0785, 0.5365, 0.8], ["Ga", 0.6988, 0.1653, 0.6729], ["O", 0.6945, 0.9932, 0.8041], ["Ga", 0.3247, 0.9097, 0.9387], ["Be", 0.2269, 0.9213, 0.6796], ["O", 0.8835, 0.2234, 0.8606], ["Be", 0.4854, 0.6249, 0.8955], ["O", 0.3344, 0.516, 0.9154], ["O", 0.7607, 0.5393, 0.7047], ["O", 0.4789, 0.7393, 0.7067], ["O", 0.2034, 0.037, 0.6963], ["Be", 0.4221, 0.6076, 0.8047], ["O", 0.7043, 0.0068, 0.9096], ["O", 0.501, 0.988, 0.9636], ["O", 0.6664, 0.8236, 0.9643], ["O", 0.9092, 0.4805, 0.8592], ["O", 0.1532, 0.8296, 0.9622], ["O", 0.0012, 0.4978, 0.6515], ["O", 0.519, 0.5065, 0.652], ["Be", 0.6157, 0.4471, 0.7914], ["O", 0.1619, 0.0655, 0.9119], ["O", 0.9868, 0.5047, 0.9633], ["O", 0.0551, 0.3516, 0.7483], ["Be", 0.0302, 0.8903, 0.8895], ["O", 0.9984, 0.7654, 0.9102], ["O", 0.5326, 0.9589, 0.7537], ["O", 0.0066, 0.1863, 0.6992], ["O", 0.6916, 0.5608, 0.7639], ["Be", 0.3359, 0.4851, 0.9507], ["Be", 0.5404, 0.2821, 0.8765], ["O", 0.6587, 0.3329, 0.9618], ["O", 0.643, 0.6709, 0.9134], ["O", 0.2106, 0.2222, 0.7373], ["Be", 0.0863, 0.6651, 0.7347], ["Be", 0.6578, 0.6658, 0.9488], ["O", 0.8231, 0.883, 0.706], ["Ga", 0.0977, 0.5626, 0.8705], ["Ga", 0.3547, 0.0964, 0.7893], ["O", 0.502, 0.5263, 0.9637], ["Be", 0.2337, 0.1354, 0.8497], ["Ga", 0.5567, 0.8434, 0.8293], ["O", 0.9694, 0.6998, 0.7497], ["O", 0.8364, 0.0612, 0.7439], ["Be", 0.0419, 0.2707, 0.8464], ["Be", 0.2128, 0.0819, 0.7287], ["O", 0.0135, 0.2006, 0.9167], ["Ga", 0.6363, 0.8902, 0.7279], ["O", 0.8255, 0.6828, 0.9621]]}, "structure_after_r2scan": {"lattice_angstrom": [[9.228, 5.328, 0.0], [-9.228, 5.328, 0.0], [0.0, 0.0, 44.652]], "sites_fractional": [["Si", 0.9996, 0.5012, 0.6138], ["Si", 0.167, 0.8381, 0.6148], ["Si", 0.9997, 0.0054, 0.6131], ["Si", 0.165, 0.3358, 0.6139], ["Si", 0.3318, 0.6689, 0.6141], ["Si", 0.3356, 0.17, 0.6138], ["Si", 0.5051, 0.5024, 0.6155], ["Si", 0.6638, 0.8345, 0.6127], ["Si", 0.502, 0.0046, 0.6126], ["Si", 0.668, 0.3356, 0.6145], ["Si", 0.8346, 0.6738, 0.6142], ["Si", 0.8362, 0.1689, 0.6121], ["C", 0.1655, 0.6684, 0.6004], ["C", 0.3345, 0.0026, 0.5997], ["C", 0.1678, 0.1704, 0.6], ["C", 0.3355, 0.5023, 0.6016], ["C", 0.4974, 0.8346, 0.5997], ["C", 0.5033, 0.3364, 0.6], ["C", 0.6668, 0.6689, 0.5995], ["C", 0.8317, 0.0011, 0.5986], ["C", 0.6694, 0.1713, 0.5997], ["C", 0.8337, 0.5038, 0.6012], ["C", 0.0011, 0.8381, 0.5999], ["C", 0.0006, 0.3368, 0.5988], ["Si", 0.1664, 0.6669, 0.5578], ["Si", 0.3332, 0.0002, 0.5576], ["Si", 0.1668, 0.1672, 0.5576], ["Si", 0.3339, 0.5002, 0.5581], ["Si", 0.499, 0.833, 0.5573], ["Si", 0.501, 0.3341, 0.5577], ["Si", 0.6666, 0.6668, 0.5575], ["Si", 0.833, 0.9998, 0.5569], ["Si", 0.667, 0.1679, 0.5573], ["Si", 0.8332, 0.5007, 0.5579], ["Si", 0.0001, 0.8343, 0.5576], ["Si", 0.0003, 0.3341, 0.5571], ["C", 0.1667, 0.5, 0.5434], ["C", 0.3333, 0.8333, 0.5434], ["C", 0.1667, 1.0, 0.5434], ["C", 0.3333, 0.3333, 0.5434], ["C", 0.5, 0.6667, 0.5434], ["C", 0.5, 0.1667, 0.5434], ["C", 0.6667, 0.5, 0.5434], ["C", 0.8333, 0.8333, 0.5434], ["C", 0.6667, 1.0, 0.5434], ["C", 0.8333, 0.3333, 0.5434], ["C", 0.0, 0.6667, 0.5434], ["C", 0.0, 0.1667, 0.5434], ["Si", 0.1667, 0.5, 0.501], ["Si", 0.3333, 0.8333, 0.501], ["Si", 0.1667, 1.0, 0.501], ["Si", 0.3333, 0.3333, 0.501], ["Si", 0.5, 0.6667, 0.501], ["Si", 0.5, 0.1667, 0.501], ["Si", 0.6667, 0.5, 0.501], ["Si", 0.8333, 0.8333, 0.501], ["Si", 0.6667, 1.0, 0.501], ["Si", 0.8333, 0.3333, 0.501], ["Si", 0.0, 0.6667, 0.501], ["Si", 0.0, 0.1667, 0.501], ["C", 0.1667, 0.6667, 0.4868], ["C", 0.3333, 0.0, 0.4868], ["C", 0.1667, 0.1667, 0.4868], ["C", 0.3333, 0.5, 0.4868], ["C", 0.5, 0.8333, 0.4868], ["C", 0.5, 0.3333, 0.4868], ["C", 0.6667, 0.6667, 0.4868], ["C", 0.8333, 0.0, 0.4868], ["C", 0.6667, 0.1667, 0.4868], ["C", 0.8333, 0.5, 0.4868], ["C", 0.0, 0.8333, 0.4868], ["C", 0.0, 0.3333, 0.4868], ["Si", 0.1667, 0.6667, 0.4446], ["Si", 0.3333, 0.0, 0.4446], ["Si", 0.1667, 0.1667, 0.4446], ["Si", 0.3333, 0.5, 0.4446], ["Si", 0.5, 0.8333, 0.4446], ["Si", 0.5, 0.3333, 0.4446], ["Si", 0.6667, 0.6667, 0.4446], ["Si", 0.8333, 0.0, 0.4446], ["Si", 0.6667, 0.1667, 0.4446], ["Si", 0.8333, 0.5, 0.4446], ["Si", 0.0, 0.8333, 0.4446], ["Si", 0.0, 0.3333, 0.4446], ["C", 1.0, 0.5, 0.4306], ["C", 0.1667, 0.8333, 0.4306], ["C", 0.0, 0.0, 0.4306], ["C", 0.1667, 0.3333, 0.4306], ["C", 0.3333, 0.6667, 0.4306], ["C", 0.3333, 0.1667, 0.4306], ["C", 0.5, 0.5, 0.4306], ["C", 0.6667, 0.8333, 0.4306], ["C", 0.5, 1.0, 0.4306], ["C", 0.6667, 0.3333, 0.4306], ["C", 0.8333, 0.6667, 0.4306], ["C", 0.8333, 0.1667, 0.4306], ["Si", 1.0, 0.5, 0.3882], ["Si", 0.1667, 0.8333, 0.3882], ["Si", 0.0, 0.0, 0.3882], ["Si", 0.1667, 0.3333, 0.3882], ["Si", 0.3333, 0.6667, 0.3882], ["Si", 0.3333, 0.1667, 0.3882], ["Si", 0.5, 0.5, 0.3882], ["Si", 0.6667, 0.8333, 0.3882], ["Si", 0.5, 1.0, 0.3882], ["Si", 0.6667, 0.3333, 0.3882], ["Si", 0.8333, 0.6667, 0.3882], ["Si", 0.8333, 0.1667, 0.3882], ["C", 0.1667, 0.6667, 0.3741], ["C", 0.3333, 0.0, 0.3741], ["C", 0.1667, 0.1667, 0.3741], ["C", 0.3333, 0.5, 0.3741], ["C", 0.5, 0.8333, 0.3741], ["C", 0.5, 0.3333, 0.3741], ["C", 0.6667, 0.6667, 0.3741], ["C", 0.8333, 0.0, 0.3741], ["C", 0.6667, 0.1667, 0.3741], ["C", 0.8333, 0.5, 0.3741], ["C", 0.0, 0.8333, 0.3741], ["C", 0.0, 0.3333, 0.3741], ["H", 0.1667, 0.6667, 0.3501], ["H", 0.3333, 0.0, 0.3501], ["H", 0.1667, 0.1667, 0.3501], ["H", 0.3333, 0.5, 0.3501], ["H", 0.5, 0.8333, 0.3501], ["H", 0.5, 0.3333, 0.3501], ["H", 0.6667, 0.6667, 0.3501], ["H", 0.8333, 0.0, 0.3501], ["H", 0.6667, 0.1667, 0.3501], ["H", 0.8333, 0.5, 0.3501], ["H", 0.0, 0.8333, 0.3501], ["H", 0.0, 0.3333, 0.3501], ["Si", 0.9951, 0.4982, 0.9987], ["Si", 0.1639, 0.8295, 0.9999], ["Si", 0.0033, 0.0042, 0.0001], ["Si", 0.1688, 0.3313, 0.0012], ["Si", 0.3256, 0.6546, 0.9991], ["Si", 0.3306, 0.1612, 0.9992], ["Si", 0.4993, 0.4985, 0.0004], ["Si", 0.6655, 0.8272, 0.0017], ["Si", 0.4988, 0.996, 0.0012], ["Si", 0.6648, 0.3324, 0.9973], ["Si", 0.8316, 0.6656, 0.9994], ["Si", 0.8348, 0.1648, 0.0014], ["C", 0.1643, 0.6638, 0.0134], ["C", 0.3324, 0.9956, 0.0138], ["C", 0.1679, 0.1655, 0.0152], ["C", 0.3333, 0.4966, 0.0151], ["C", 0.4963, 0.8268, 0.0134], ["C", 0.4978, 0.3299, 0.0128], ["C", 0.6665, 0.6632, 0.0146], ["C", 0.8327, 0.9965, 0.0145], ["C", 0.6663, 0.165, 0.0131], ["C", 0.8303, 0.4986, 0.0134], ["C", 0.9994, 0.8334, 0.013], ["C", 0.0003, 0.3329, 0.0136], ["Si", 0.1663, 0.6661, 0.0559], ["Si", 0.333, 0.9991, 0.0563], ["Si", 0.1673, 0.1667, 0.0567], ["Si", 0.3333, 0.4992, 0.0567], ["Si", 0.4987, 0.8316, 0.0562], ["Si", 0.4994, 0.3327, 0.0556], ["Si", 0.6667, 0.6657, 0.0567], ["Si", 0.8335, 0.9993, 0.0567], ["Si", 0.6667, 0.1669, 0.056], ["Si", 0.8324, 0.4997, 0.0557], ["Si", 0.9999, 0.8333, 0.056], ["Si", 0.0, 0.3336, 0.0562], ["C", 0.1667, 0.5, 0.0704], ["C", 0.3333, 0.8333, 0.0704], ["C", 0.1667, 1.0, 0.0704], ["C", 0.3333, 0.3333, 0.0704], ["C", 0.5, 0.6667, 0.0704], ["C", 0.5, 0.1667, 0.0704], ["C", 0.6667, 0.5, 0.0704], ["C", 0.8333, 0.8333, 0.0704], ["C", 0.6667, 1.0, 0.0704], ["C", 0.8333, 0.3333, 0.0704], ["C", 0.0, 0.6667, 0.0704], ["C", 0.0, 0.1667, 0.0704], ["Si", 0.1667, 0.5, 0.1128], ["Si", 0.3333, 0.8333, 0.1128], ["Si", 0.1667, 1.0, 0.1128], ["Si", 0.3333, 0.3333, 0.1128], ["Si", 0.5, 0.6667, 0.1128], ["Si", 0.5, 0.1667, 0.1128], ["Si", 0.6667, 0.5, 0.1128], ["Si", 0.8333, 0.8333, 0.1128], ["Si", 0.6667, 1.0, 0.1128], ["Si", 0.8333, 0.3333, 0.1128], ["Si", 0.0, 0.6667, 0.1128], ["Si", 0.0, 0.1667, 0.1128], ["C", 0.1667, 0.6667, 0.1269], ["C", 0.3333, 0.0, 0.1269], ["C", 0.1667, 0.1667, 0.1269], ["C", 0.3333, 0.5, 0.1269], ["C", 0.5, 0.8333, 0.1269], ["C", 0.5, 0.3333, 0.1269], ["C", 0.6667, 0.6667, 0.1269], ["C", 0.8333, 0.0, 0.1269], ["C", 0.6667, 0.1667, 0.1269], ["C", 0.8333, 0.5, 0.1269], ["C", 0.0, 0.8333, 0.1269], ["C", 0.0, 0.3333, 0.1269], ["Si", 0.1667, 0.6667, 0.1692], ["Si", 0.3333, 0.0, 0.1692], ["Si", 0.1667, 0.1667, 0.1692], ["Si", 0.3333, 0.5, 0.1692], ["Si", 0.5, 0.8333, 0.1692], ["Si", 0.5, 0.3333, 0.1692], ["Si", 0.6667, 0.6667, 0.1692], ["Si", 0.8333, 0.0, 0.1692], ["Si", 0.6667, 0.1667, 0.1692], ["Si", 0.8333, 0.5, 0.1692], ["Si", 0.0, 0.8333, 0.1692], ["Si", 0.0, 0.3333, 0.1692], ["C", 1.0, 0.5, 0.1831], ["C", 0.1667, 0.8333, 0.1831], ["C", 0.0, 0.0, 0.1831], ["C", 0.1667, 0.3333, 0.1831], ["C", 0.3333, 0.6667, 0.1831], ["C", 0.3333, 0.1667, 0.1831], ["C", 0.5, 0.5, 0.1831], ["C", 0.6667, 0.8333, 0.1831], ["C", 0.5, 1.0, 0.1831], ["C", 0.6667, 0.3333, 0.1831], ["C", 0.8333, 0.6667, 0.1831], ["C", 0.8333, 0.1667, 0.1831], ["Si", 1.0, 0.5, 0.2256], ["Si", 0.1667, 0.8333, 0.2256], ["Si", 0.0, 0.0, 0.2256], ["Si", 0.1667, 0.3333, 0.2256], ["Si", 0.3333, 0.6667, 0.2256], ["Si", 0.3333, 0.1667, 0.2256], ["Si", 0.5, 0.5, 0.2256], ["Si", 0.6667, 0.8333, 0.2256], ["Si", 0.5, 1.0, 0.2256], ["Si", 0.6667, 0.3333, 0.2256], ["Si", 0.8333, 0.6667, 0.2256], ["Si", 0.8333, 0.1667, 0.2256], ["C", 0.1667, 0.6667, 0.2397], ["C", 0.3333, 0.0, 0.2397], ["C", 0.1667, 0.1667, 0.2397], ["C", 0.3333, 0.5, 0.2397], ["C", 0.5, 0.8333, 0.2397], ["C", 0.5, 0.3333, 0.2397], ["C", 0.6667, 0.6667, 0.2397], ["C", 0.8333, 0.0, 0.2397], ["C", 0.6667, 0.1667, 0.2397], ["C", 0.8333, 0.5, 0.2397], ["C", 0.0, 0.8333, 0.2397], ["C", 0.0, 0.3333, 0.2397], ["H", 0.1667, 0.6667, 0.2636], ["H", 0.3333, 0.0, 0.2636], ["H", 0.1667, 0.1667, 0.2636], ["H", 0.3333, 0.5, 0.2636], ["H", 0.5, 0.8333, 0.2636], ["H", 0.5, 0.3333, 0.2636], ["H", 0.6667, 0.6667, 0.2636], ["H", 0.8333, 0.0, 0.2636], ["H", 0.6667, 0.1667, 0.2636], ["H", 0.8333, 0.5, 0.2636], ["H", 0.0, 0.8333, 0.2636], ["H", 0.0, 0.3333, 0.2636], ["Be", 0.6886, 0.3449, 0.9282], ["O", 0.4717, 0.5294, 0.7374], ["O", 0.1544, 0.9548, 0.8616], ["O", 0.8232, 0.3279, 0.9183], ["O", 0.3283, 0.6723, 0.6519], ["Ga", 0.6695, 0.9865, 0.9489], ["O", 0.1619, 0.4351, 0.8558], ["O", 0.6399, 0.0018, 0.6966], ["O", 0.6106, 0.3816, 0.9034], ["O", 0.4583, 0.2918, 0.7012], ["Ga", 0.8927, 0.4873, 0.6866], ["Be", 0.8088, 0.3086, 0.8579], ["Be", 0.569, 0.5502, 0.8417], ["O", 0.7462, 0.4219, 0.8049], ["O", 0.7405, 0.2138, 0.7691], ["O", 0.1395, 0.3305, 0.6505], ["O", 0.5384, 0.1214, 0.8034], ["O", 0.378, 0.193, 0.8682], ["Be", 0.2577, 0.6092, 0.9267], ["O", 0.2312, 0.7237, 0.7518], ["Be", 0.171, 0.0749, 0.9458], ["O", 0.3566, 0.7712, 0.9185], ["O", 0.2106, 0.7423, 0.8582], ["O", 0.2163, 0.8801, 0.8032], ["Ga", 0.6016, 0.4336, 0.6777], ["O", 0.3368, 0.8806, 0.6958], ["O", 0.2894, 0.0179, 0.7507], ["Be", 0.8059, 0.5913, 0.7395], ["O", 0.9828, 0.0175, 0.6499], ["O", 0.0231, 0.0377, 0.9633], ["Be", 0.1353, 0.3008, 0.7213], ["Ga", 0.3637, 0.9012, 0.7359], ["O", 0.5729, 0.6724, 0.8208], ["Ga", 0.225, 0.7068, 0.7935], ["Ga", 0.1182, 0.389, 0.7879], ["O", 0.843, 0.1476, 0.9643], ["Ga", 0.8243, 0.8417, 0.6669], ["O", 0.2498, 0.1581, 0.8123], ["O", 0.3917, 0.7242, 0.805], ["Ga", 0.8542, 0.1904, 0.901], ["O", 0.5183, 0.422, 0.8196], ["Be", 0.3764, 0.3388, 0.8025], ["O", 0.9778, 0.7282, 0.8237], ["O", 0.659, 0.8336, 0.6495], ["O", 0.1755, 0.3283, 0.964], ["Be", 0.6087, 0.6258, 0.7553], ["Be", 0.1399, 0.8283, 0.8405], ["Ga", 0.2727, 0.3863, 0.8795], ["Be", 0.6355, 0.5268, 0.89], ["O", 0.3478, 0.1784, 0.6492], ["O", 0.6783, 0.3327, 0.6533], ["O", 0.0354, 0.2179, 0.8109], ["Be", 0.3278, 0.1722, 0.6818], ["O", 0.4678, 0.4964, 0.8726], ["Be", 0.6216, 0.0506, 0.7805], ["O", 0.538, 0.768, 0.8758], ["O", 0.3114, 0.133, 0.9633], ["Be", 0.6888, 0.2736, 0.793], ["O", 0.8483, 0.1727, 0.6492], ["Ga", 0.4122, 0.3379, 0.7385], ["Be", 0.9689, 0.4554, 0.931], ["O", 0.1655, 0.8421, 0.6504], ["Be", 0.0521, 0.1, 0.895], ["O", 0.8092, 0.2983, 0.7029], ["Ga", 0.3863, 0.8538, 0.8805], ["Ga", 0.0186, 0.8014, 0.7856], ["O", 0.7176, 0.596, 0.8598], ["Be", 0.9763, 0.7389, 0.9423], ["Ga", 0.7255, 0.8458, 0.8919], ["O", 0.6735, 0.7858, 0.7588], ["O", 0.1034, 0.5333, 0.9116], ["O", 0.6437, 0.2372, 0.8582], ["O", 0.9157, 0.9414, 0.8848], ["Be", 0.0035, 0.1797, 0.6644], ["O", 0.8339, 0.686, 0.6509], ["Be", 0.0183, 0.1849, 0.9507], ["Be", 0.5548, 0.1064, 0.8383], ["Ga", 0.1715, 0.5168, 0.6745], ["O", 0.3051, 0.6131, 0.9634], ["O", 0.1389, 0.1978, 0.8653], ["Be", 0.3932, 0.5748, 0.7153], ["Ga", 0.4758, 0.8471, 0.6752], ["O", 0.4974, 0.953, 0.8485], ["Be", 0.0891, 0.1132, 0.8027], ["O", 0.2467, 0.455, 0.7039], ["O", 0.4626, 0.2913, 0.7742], ["Ga", 0.8288, 0.5534, 0.8358], ["O", 0.9858, 0.9602, 0.7876], ["Be", 0.2819, 0.06, 0.8896], ["O", 0.5241, 0.0134, 0.6493], ["Be", 0.9101, 0.0367, 0.7146], ["Ga", 0.8075, 0.9449, 0.7798], ["Ga", 0.8638, 0.2434, 0.7385], ["O", 0.0695, 0.5834, 0.7045], ["O", 0.3777, 0.0042, 0.9037], ["O", 0.3137, 0.4419, 0.7937], ["O", 0.0774, 0.5269, 0.7999], ["Ga", 0.6977, 0.1595, 0.6729], ["O", 0.6936, 0.9833, 0.8041], ["Ga", 0.3252, 0.9057, 0.9387], ["Be", 0.2283, 0.9141, 0.6798], ["O", 0.8841, 0.2163, 0.8607], ["Be", 0.4861, 0.6184, 0.8955], ["O", 0.3354, 0.5118, 0.9154], ["O", 0.7626, 0.5338, 0.7047], ["O", 0.4825, 0.7324, 0.7063], ["O", 0.2075, 0.0316, 0.6963], ["Be", 0.4208, 0.5972, 0.8049], ["O", 0.7047, 0.0017, 0.9096], ["O", 0.5018, 0.9862, 0.9632], ["O", 0.6659, 0.8211, 0.964], ["O", 0.9076, 0.4719, 0.8594], ["O", 0.1532, 0.8281, 0.962], ["O", 0.0016, 0.4948, 0.6515], ["O", 0.5205, 0.5031, 0.6519], ["Be", 0.6154, 0.4377, 0.7915], ["O", 0.1625, 0.0604, 0.9119], ["O", 0.9858, 0.5043, 0.9631], ["O", 0.0562, 0.3437, 0.7483], ["Be", 0.0289, 0.8828, 0.8896], ["O", 0.9977, 0.7589, 0.9103], ["O", 0.5334, 0.9489, 0.7539], ["O", 0.0069, 0.1811, 0.6993], ["O", 0.6924, 0.552, 0.7642], ["Be", 0.3359, 0.4824, 0.9509], ["Be", 0.5398, 0.2729, 0.8765], ["O", 0.6587, 0.3311, 0.9618], ["O", 0.6436, 0.6644, 0.9134], ["O", 0.2141, 0.2162, 0.737], ["Be", 0.0877, 0.6563, 0.7351], ["Be", 0.6574, 0.6612, 0.9488], ["O", 0.8246, 0.8783, 0.7056], ["Ga", 0.0963, 0.5539, 0.8704], ["Ga", 0.3551, 0.0869, 0.7892], ["O", 0.5014, 0.5237, 0.9636], ["Be", 0.2342, 0.1282, 0.8496], ["Ga", 0.5552, 0.8336, 0.8293], ["O", 0.9704, 0.6914, 0.7499], ["O", 0.8385, 0.0543, 0.744], ["Be", 0.042, 0.2626, 0.8464], ["Be", 0.2163, 0.0756, 0.7287], ["O", 0.0144, 0.1952, 0.9165], ["Ga", 0.6391, 0.8831, 0.7276], ["O", 0.8253, 0.6808, 0.9621]]}, "definitions": "The barrier for holes is the channel's valence edge less the insulator's, and that for electrons is the insulator's conduction edge less the channel's. By our own rule, the glass's valence edge passes over one filled level for every 20 anions, which in oxides usually puts it 0.2 to 0.7 eV under the highest, and with nitrogen can put it further. Its conduction edge passes over up to as many empty levels that are spread over fewer than ten atoms.", "run_times": ["r²SCAN and HSE06 on the channel's crystal (8 atoms): 8 s on 16 vCPUs (Intel Xeon).", "melt, quench and vibrations of the glass with PET-MAD, 6 runs (132 atoms): 1,342 to 3,944 s each on 4 vCPUs (AMD EPYC, Intel Xeon).", "r²SCAN relaxation of the glass in the DFT code, 6 runs (132 atoms): 163 to 310 s each on 16 vCPUs (AMD EPYC, Intel Xeon).", "levels of the glass in the DFT code, once with HSE06 and twice with dielectric-dependent PBE0, 6 runs (132 atoms): 235 to 368 s each on 16 vCPUs (AMD EPYC).", "melt and quench of the insulator on the channel with PET-MAD, 10 runs (312 atoms): 1,111 to 2,030 s each on 16 vCPUs (AMD EPYC, Intel Xeon).", "r²SCAN relaxation of the stack in the DFT code, 10 runs (408 atoms): 154 to 511 s each on 16 vCPUs (AMD EPYC, Intel Xeon)."]}